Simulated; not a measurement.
{"formula": "KAuO2", "space_group": "Cmcm", "property": "refractive index and optical absorption", "method": {"name": "r²SCAN by independent particles, moved to HSE06's gap, without excitons, local fields, phonons or spin–orbit coupling", "program": "dft", "known_error": "In our tests on 54 crystals with direct gaps over 1.2 eV, it missed the refractive index measured below the gap by 3% on average, while Abbe numbers were about a quarter too high, and absorption near the edge was often only half the measured."}, "notes": ["If p, d or f levels of Au form a band edge, spin–orbit coupling mixes them, which can brighten a weak or forbidden transition, though not one that parity forbids, and can shrink the spread between polarisations.", "If this gap lies between the filled and the empty d levels of Au, excitations within that shell can absorb light far below it.", "The onsets share the error of HSE06's gap. In our one test on a compound with trivalent Cu, Ag or Au, the mixed-valent AgO, HSE06's gap was a few tenths of an eV narrower than the measured one, though it often overstates other metals' gaps between d levels.", "Coordinates of k are in the reciprocal axes of the conventional cell.", "The remaining notes are on the crystal's structure and ground state.", "In our tests on compounds of Rh, Ir, Pd, Pt or Au with oxygen or a halogen, the gap in r²SCAN was typically 30 to 50% narrower than HSE06's, which may itself be too wide."], "structure": {"cell": {"a": 4.232, "b": 11.992, "c": 6.01}, "sites": [["K", "4c", 0, 0.2067, 0.25], ["Au", "4c", 0, 0.4972, 0.25], ["O", "8f", 0, 0.389, 0.5055]], "relaxed_in": "r²SCAN", "starting_structure": "a calculated one from the Materials Cloud three-dimensional crystals database, as copied in the data set Massive Atomic Diversity"}, "values": {"refractive_index_at_long_wavelengths": 1.9, "electronic_permittivity": 3.61, "refractive_index_at_589_nm": 1.95, "refractive_index_at_589_nm_by_polarisation": {"along a": 1.64, "along b": 2.0, "along c": 2.18}, "birefringence_at_long_wavelengths": 0.481, "birefringence_at_589_nm": 0.538, "abbe_number": 23, "onset_of_direct_absorption_at_1_per_μm_eV": 4.32, "onset_above_band_gap_eV": 1.09, "onset_of_direct_absorption_at_10_per_μm_eV": 4.58, "direct_absorption_at_589_nm_per_μm": 0, "efficiency_of_an_ideal_solar_cell_0.5_μm_thick_by_direct_absorption_percent": 0.1}, "ground_state": {"method": "r²SCAN", "program": "dft", "energy_above_hull_meV_per_atom": 12, "magnetic_order": "none"}, "notes_on_the_results": {"notes": ["Every transition is moved up by 1.40 eV, which makes the least direct gap 3.73 eV, as in HSE06. The band gap in HSE06 is 3.23 eV, and without phonons nothing is absorbed between the two.", "The transition across r²SCAN's least direct gap, at a point near k = (0.03, 1, 0.29), is forbidden or nearly so: its Kane energy 2|p|²/m is under 0.01 eV. The first transition at that point whose mean Kane energy is 1 eV or more lies 2.21 eV higher.", "Direct absorption that is under 1 per μm, but can still matter in a thick piece, begins at the least direct gap of 3.73 eV.", "Some polarisation reaches 1 per μm at 4.25 eV, and at 6.09 eV all of them do, a spread of 1.85 eV. By axis, it is first reached at 6.09 eV along a, 4.25 eV along b and 4.32 eV along c.", "Up to 11 eV, the mean ε₂, smoothed by 0.1 eV, has peaks of 1.8 at 4.8 eV, 8.1 at 5.8 eV, 4.6 at 6.8 eV and 3.0 at 8.3 eV.", "In hindsight, the test on AgO probably shows no error of HSE06's.", "The remaining notes are on the crystal's structure and ground state.", "The crystal lies 12 meV per atom above another structure of this formula, one from our own calculations in space group Cmce.", "Another structure of this formula, a measured one (COD 1510202) in space group Pmmm, lies 6 meV per atom below the crystal."]}, "run_times": {"this_property": ["HSE06 single point with band energies (8 atoms, 72 k-points, bands at 7 k-points): 34 s on 16 vCPUs (Intel Xeon).", "r²SCAN single point with independent-particle optics (8 atoms, 120 k-points, 60-point k-mesh for the optics, 71 bands, k·p interpolation between the k-points): 28 s on 4 vCPUs (AMD EPYC).", "r²SCAN single point with independent-particle optics (8 atoms, 120 k-points, 1 k-point for the optics, 14 empty bands): 9 s on 4 vCPUs (AMD EPYC).", "Together these used 12 vCPU-minutes."]}}